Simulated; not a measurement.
{"formula": "Tl3CmS3", "space_group": "P2_1/m", "property": "refractive index and optical absorption", "method": {"name": "r²SCAN+rVV10 by independent particles, moved to HSE06's gap, without excitons, local fields, phonons or spin–orbit coupling", "program": "dft", "known_error": "We have no test on magnets, and in our tests on 54 other crystals with direct gaps over 1.2 eV, it missed the refractive index measured below the gap by 3% on average."}, "notes": ["The onsets share the error of HSE06's gap. We have no test on such magnets, and in our tests on four magnetic dioxides of actinides HSE06 missed the measured gap by 0.3 eV on average.", "The remaining notes are on the crystal's structure and ground state.", "Nearly all the compounds of Cm from which the hull is built are copies of like elements' compounds, so a missing competing phase is likelier than usual.", "A non-collinear magnetic order, of which none was calculated, may be lower.", "The gap in r²SCAN+rVV10 is typically 20 to 30% too narrow, by our tests.", "With spin–orbit coupling a gap in r²SCAN+rVV10 is usually too narrow, so it needn't be nearer the real one than the gap without.", "r²SCAN+rVV10 can choose the wrong magnetic order, or give one to a crystal that really has none."], "caution": "Some of these results are doubtful; see the notes after them.", "structure": {"cell": {"a": 8.581, "b": 4.082, "c": 11.753, "beta": 96.96}, "sites": [["Tl", "2e", 0.1058, 0.25, 0.3524], ["Tl", "2e", 0.1785, 0.25, 0.8552], ["Tl", "2e", 0.665, 0.25, 0.8834], ["Cm", "2e", 0.6124, 0.25, 0.3825], ["S", "2e", 0.1665, 0.25, 0.6033], ["S", "2e", 0.5794, 0.25, 0.146], ["S", "2e", 0.6119, 0.25, 0.6202]], "relaxed_in": "r²SCAN+rVV10", "starting_structure": "a guess, made by putting other elements into another crystal's structure, with its cell estimated from like compounds, by learned potentials and a fit to DFT's volumes"}, "values": {"refractive_index_at_long_wavelengths": 2.78, "electronic_permittivity": 7.75, "refractive_index_at_589_nm": 3.19, "refractive_index_at_589_nm_by_polarisation": {"at 41° from c": 3.13, "along b": 3.15, "at 48° from a": 3.28}, "birefringence_at_long_wavelengths": 0.06, "birefringence_at_589_nm": 0.147, "abbe_number": null, "onset_of_direct_absorption_at_1_per_μm_eV": 2.24, "onset_above_band_gap_eV": 0.66, "onset_of_direct_absorption_at_10_per_μm_eV": 2.68, "direct_absorption_at_589_nm_per_μm": 0.085, "efficiency_of_an_ideal_solar_cell_0.5_μm_thick_by_direct_absorption_percent": 11.9}, "ground_state": {"method": "r²SCAN+rVV10", "program": "dft", "energy_above_hull_meV_per_atom": 0, "magnetic_order": "antiferromagnetic"}, "notes_on_the_results": {"notes": ["Every transition is moved up by 0.29 eV, which makes the least direct gap 1.88 eV, as in HSE06. The band gap in HSE06 is 1.59 eV, and without phonons nothing is absorbed between the two.", "The transition across r²SCAN+rVV10's least direct gap is forbidden or nearly so: its Kane energy 2|p|²/m is under 0.01 eV. The first transition at that point whose mean Kane energy is 1 eV or more lies 0.34 eV higher.", "Direct absorption that is under 1 per μm, but can still matter in a thick piece, begins at the least direct gap of 1.88 eV.", "Some polarisation reaches 1 per μm at 2.19 eV, and at 2.47 eV all of them do, a spread of 0.28 eV. The first polarisation lies at 25° from a and the last along b, 89° apart.", "Up to 9 eV, the mean ε₂, smoothed by 0.1 eV, has a peak of 12 at 4.5 eV.", "Light of 589 nm lies above the direct gap, so the index there is the real part of a complex one, which we haven't tested and which can change fast with the wavelength. The mean index rises by 0.4855 from 656 to 486 nm, for an Abbe number of 4.5, which doesn't count, since the crystal absorbs at or near those wavelengths.", "Sunlight (AM1.5G) offers 26.0 mA/cm² above the band gap of 1.59 eV, of which a film 500 nm thick on a mirror, with no reflection at its front, absorbs 10.2 by direct transitions. With only the radiative loss of a perfect absorber with that gap, a film's efficiency would be 11.9%.", "In a magnet one shift for all transitions is crude, and those within an ion's own shell, which colour many such crystals, are missing. Its magnetic order, with its orbitals, has less symmetry than the given structure, and so adds to any difference between polarisations. Domains, or warmth, would average that part out. If p, d or f levels of Tl and Cm form a band edge, spin–orbit coupling mixes them, which can brighten a weak or forbidden transition, though not one that parity forbids, and can shrink the spread between polarisations. r²SCAN+rVV10 misplaces the f levels of Cm, so the transitions from or to them are unreliable.", "Spin–orbit coupling, which is left out, narrows the band gap by an estimated 0.17 eV, and may move the onsets by as much. The absorption at 589 nm could then be much stronger.", "The remaining notes are on the crystal's structure and ground state.", "The ground state's band edges weren't searched for again with spin–orbit coupling, so its gap with that may be too wide."]}, "run_times": {"this_property": ["HSE06 single point with band energies (28 atoms, 12 k-points, bands at 10 k-points, spin-polarised): 22 min on 32 vCPUs (Intel Xeon).", "PBEsol+U single point (28 atoms, 4 k-points, spin-polarised): 72 s on 4 vCPUs (Intel Xeon).", "HSE06 single point (28 atoms, 12 k-points, spin-polarised): 8.9 min on 32 vCPUs (Intel Xeon).", "r²SCAN+rVV10 single point with independent-particle optics, 2 runs (28 atoms, 60 k-points, spin-polarised): 6.2 min (1 k-point for the optics, 100 empty bands) and 86 min (192 empty bands, k·p interpolation between the k-points) on 16 vCPUs (Intel Xeon).", "Together these used 41 vCPU-hours."]}}